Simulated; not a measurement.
{"formula": "PbCl2", "space_group": "Pnma", "property": "spin–orbit splittings at the band edges", "method": {"name": "r²SCAN with spin–orbit coupling", "program": "dft", "known_error": "In our tests on 11 semiconductors with no atom heavier than tellurium, r²SCAN's split-off energies were typically 5% under the measured ones (in Carrier and Wei, arXiv:cond-mat/0403409), while its gaps are usually too narrow, and its spin splittings have had only one test against measurement (Sakano et al., arXiv:1205.3005)."}, "notes": ["The bands, and so the gap, were made self-consistent with spin–orbit coupling, with no atom moved.", "The crystal has an inversion, which with time reversal keeps every level twofold, so no band's spins are split.", "Coordinates of k are in the reciprocal axes of the conventional cell.", "The remaining notes are on the crystal's structure and ground state.", "Without spin–orbit coupling, the gap in r²SCAN+rVV10 of a halide of Tl or Pb is typically about 10% too narrow.", "With spin–orbit coupling a gap in r²SCAN+rVV10 is usually too narrow, so it needn't be nearer the real one than the gap without."], "caution": "The crystal's structure or ground state is in some doubt; see the notes after the results.", "structure": {"cell": {"a": 7.715, "b": 4.138, "c": 9.826}, "sites": [["Pb", "4c", 0.1866, 0.25, 0.1578], ["Cl", "4c", 0.001, 0.25, 0.6883], ["Cl", "4c", 0.3331, 0.25, 0.4469]], "relaxed_in": "r²SCAN+rVV10", "starting_structure": "a calculated one from the Materials Project"}, "values": {"r²SCAN_gap_without_the_coupling_eV": 3.46, "r²SCAN_gap_with_the_coupling_eV": 2.83, "valence_top_at": "zone-boundary point k = (0, 0.5, 0.5)", "conduction_bottom_at": "Γ", "valence_spin_splitting_meV": 0, "valence_spin_splitting_coefficient_α_eV_Å": 0, "conduction_spin_splitting_meV": 0, "conduction_spin_splitting_coefficient_α_eV_Å": 0}, "measured": ["Measured: band gap 4.86 eV (orthorhombic, 5 K, from n=1 and n=2 excitons, assumed hydrogenic, exciton series).", "Measured: band gap 4.88 eV (orthorhombic, 298 K).", "Measured: band gap 4.86 eV (probably a direct gap, at an unstated temperature, from optical spectra, on microcrystals embedded in NaCl)."], "ground_state": {"method": "r²SCAN+rVV10", "program": "dft", "energy_above_hull_meV_per_atom": 16, "magnetic_order": "none"}, "notes_on_the_results": {"notes": ["Without the coupling, neither edge is a threefold level that lies clear of the other bands, so no split-off energy is given.", "The remaining notes are on the crystal's structure and ground state.", "The crystal's relaxation began in space group P2_1/c with 24 atoms in the primitive cell, and ended within 0.03 Å of the higher symmetry of space group Pnma.", "The crystal lies 16 meV per atom above another structure of this formula, a measured one (COD 9009195) in space group Pnma too but with its atoms arranged differently."]}, "run_times": {"this_property": ["r²SCAN single point, 2 runs (12 atoms): 10 s (36 k-points) and 18 s (120 k-points) on 4 vCPUs (AMD EPYC).", "r²SCAN single point with band energies (12 atoms, 36 k-points, bands at 67 k-points): 9 s on 16 vCPUs (AMD EPYC).", "r²SCAN single point with band energies (12 atoms, 36 k-points, bands at 19 k-points): 15 s on 4 vCPUs (AMD EPYC).", "r²SCAN+SOC single point with band energies (12 atoms, 36 k-points, with a search for the band edges over many further k-points): 11 s on 16 vCPUs (AMD EPYC).", "Together these used 8.2 vCPU-minutes."]}}